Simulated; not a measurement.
{"formula": "Zr2Ti4Zn3C3", "space_group": "C2/c", "property": "Bader charges", "method": {"name": "r²SCAN, with Bader's analysis of the density", "program": "our DFT code", "known_error": "In our tests on over 100 crystals, our DFT code's and VASP's mean charges of an element differed by 0.01 e in the median, and by about 0.3 e at most, in perchlorates, where our DFT code's match a calculation with all the electrons."}, "notes": ["A Bader charge is not an oxidation state: in a salt it's usually smaller, and in an alloy it also counts how the atoms share the space.", "Our own script averages the atoms' charges, and gives any maximum of the density on a bond between two like atoms of a non-metal or metalloid to those atoms.", "Electrons between the atoms, as in an electride, count as an atom's unless the density has a maximum there."], "values": {"mean_charges_e": {"Zr": 1.62, "Ti": 1.46, "Zn": -0.94, "C": -2.09}, "mean_basin_volumes_Å3": {"Zr": 15.1, "Ti": 9.8, "Zn": 20.7, "C": 13.2}}, "structure": {"cell": {"a": 9.338, "b": 5.392, "c": 13.959, "beta": 103.3}, "sites": [["Zr", "8f", 0.0448, 0.0818, 0.8936], ["Ti", "8f", 0.1105, 0.4116, 0.08], ["Ti", "8f", 0.2252, 0.4189, 0.42], ["Zn", "4e", 0, 0.4317, 0.25], ["Zn", "8f", 0.2412, 0.1568, 0.2498], ["C", "4c", 0.25, 0.25, 0], ["C", "8f", 0.0843, 0.2528, 0.4999]], "relaxed_in": "r²SCAN", "starting_structure": "a calculated one from the Open Quantum Materials Database"}, "ground_state": {"method": "r²SCAN", "program": "our DFT code", "energy_above_hull_meV_per_atom": 2, "magnetic_order": "none"}, "run_times": {"this_property": ["Our DFT code, r²SCAN single point with Bader charges (24 atoms, 300 k-points): 37 s on 16 vCPUs (AMD EPYC)."]}}